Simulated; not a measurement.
{"formula": "Mn2Pt6Zn", "space_group": "P4_2/mnm", "property": "a calculation that gave no result", "of": {"calculation": "magnetocrystalline anisotropy", "settings": {"functional": "r2SCAN", "self-consistent": false}}, "method": {"name": "magnetocrystalline anisotropy, for the crystal as relaxed in r²SCAN", "program": "dft"}, "notes": ["The remaining notes are on the crystal's structure and ground state.", "r²SCAN can give a metal moments that are too large, or that the real one lacks, and can choose the wrong order."], "structure": {"cell": {"a": 8.207, "c": 3.957}, "sites": [["Mn", "4f", 0.3225, 0.3225, 0], ["Pt", "4g", 0.3486, 0.6514, 0], ["Pt", "8i", 0.0025, 0.672, 0], ["Zn", "2a", 0, 0, 0]], "relaxed_in": "r²SCAN", "starting_structure": "a calculated one from the Alexandria database"}, "ground_state": {"method": "r²SCAN", "program": "dft", "energy_above_hull_meV_per_atom": 47, "magnetic_order": "antiferromagnetic"}, "notes_on_the_results": {"notes": ["The anisotropy is not settled, since the spins' response to spin–orbit coupling comes out unstable. An unstable response may be the method's fault, or the calculated collinear order may be no minimum."]}, "run_times": {"this_calculation": ["r²SCAN single point with force-theorem magnetic anisotropy, stopped by an error, 3 runs (18 atoms, 250 k-points, spin-polarised): 2.9 to 7.6 min each on 16 vCPUs, summing to 16 min."]}}